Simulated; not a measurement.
{"formula": "C5H6O3", "space_group": "P2_1/c", "property": "effective masses", "method": {"name": "r²SCAN+rVV10 without spin–orbit coupling or phonons, as the bare bands' conductivity masses, averaged over each edge's carriers at 300 K", "program": "The DFT code and BoltzTraP2 26.3.1"}, "notes": ["A carrier's mass is the harmonic mean over directions.", "The distance to the next band is the least at one k-point, among the states within 0.1 eV of the edge.", "Values are capped at 50 mₑ. A heavier mass is only rough, and the interpolation's noise can make it far too light.", "Coordinates of k are in the reciprocal axes of the conventional cell.", "The remaining notes are on the crystal's structure and ground state.", "In a crystal of molecules, the gap in r²SCAN+rVV10 was typically 35 to 45% narrower than by G₀W₀ in our tests."], "values": {"electron_mass_mₑ": 12, "electron_masses_by_direction_mₑ": {"along b": 4.9, "at 2° from c": 27, "at 2° from the normal to the bc plane": "over 50"}, "electron_density_of_states_mass_mₑ": 15, "effective_density_of_conduction_states_at_300_K_per_cm3": 1.5e+21, "conduction_bottom_at": "near k = (0.5, 0.44, 0)", "distance_to_the_next_conduction_band_eV": 0.0, "hole_mass_mₑ": 8.0, "hole_masses_by_direction_mₑ": {"at 8° from c": 4.0, "along b": 9.4, "at 8° from the normal to the bc plane": "over 50"}, "hole_density_of_states_mass_mₑ": 9.8, "effective_density_of_valence_states_at_300_K_per_cm3": 7.7e+20, "valence_top_at": "Γ", "distance_to_the_next_valence_band_eV": 0.0}, "structure": {"cell": {"a": 8.689, "b": 5.239, "c": 11.586, "beta": 108.15}, "sites": [["C", "4e", 0.1335, 0.1771, 0.1333], ["C", "4e", 0.161, 0.218, 0.2675], ["C", "4e", 0.2018, 0.0518, 0.6284], ["C", "4e", 0.256, 0.0373, 0.7708], ["C", "4e", 0.3365, 0.0304, 0.5748], ["H", "4e", 0.0086, 0.1403, 0.0787], ["H", "4e", 0.1086, 0.5882, 0.088], ["H", "4e", 0.2133, 0.0298, 0.1164], ["H", "4e", 0.2171, 0.629, 0.3111], ["H", "4e", 0.3863, 0.0646, 0.8135], ["H", "4e", 0.4421, 0.7007, -0.0042], ["O", "4e", 0.1172, 0.1045, 0.3422], ["O", "4e", 0.3531, 0.6997, 0.0352], ["O", "4e", 0.4272, 0.2097, 0.5727]], "relaxed_in": "r²SCAN+rVV10", "starting_structure": "a measured one from the Crystallography Open Database"}, "ground_state": {"method": "r²SCAN+rVV10", "program": "dft", "energy_above_hull_meV_per_atom": 239, "magnetic_order": "none"}, "notes_on_the_results": {"notes": ["Electrons, whose edge lies at a point near k = (0.5, 0.44, 0): 4.86 mₑ along b, 26.7 at 2° from c and 240 at 2° from the normal to the bc plane, with a harmonic mean of 12.1. Their density-of-states mass, with all bands and valleys, is 15.3 mₑ. At the edge's own wavevector, the next band lies 0.03 eV higher. Among the states within 0.1 eV of the edge, that vertical distance falls to zero.", "Holes, whose edge lies at Γ: 3.96 mₑ at 8° from c, 9.45 along b and 56 at 8° from the normal to the bc plane, with a harmonic mean of 7.97. Their density-of-states mass, with all bands and valleys, is 9.81 mₑ. At the edge's own wavevector, the next band lies 0.06 eV lower. Among the states within 0.1 eV of the edge, that vertical distance falls to zero.", "The remaining notes are on the crystal's structure and ground state.", "Its volume ends 5% smaller than in the measured structure from which it began. The calculation leaves out thermal and zero-point expansion.", "Another structure of this formula, a measured one (COD 2214563) in space group P2_12_12_1, made of separate C₅H₆O₃ molecules whose atoms are bonded differently, lies 53 meV per atom below the crystal."], "on_the_method": {"known_error": "We have no test on crystals of molecules or on bands as narrow as its electrons' and holes', whose masses depend strongly on the functional, and whose real carriers often hop as small polarons."}}, "run_times": {"this_property": ["r²SCAN+rVV10 single point with band energies, 7 runs (56 atoms, 18 k-points): from 7 s (bands at 5 k-points) to 72 s (bands at 320 k-points) on 16 vCPUs (AMD EPYC), summing to 4.1 min.", "BoltzTraP2, band interpolation and Boltzmann transport (56 atoms, 8 bands, 486 irreducible k-points): 11 s on 4 vCPUs (AMD EPYC).", "Together these used 66 vCPU-minutes."]}}